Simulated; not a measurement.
{"material": "amorphous Si₃N₄", "defect": "Co in place of Si", "method": "These results are calculated by density functional theory, in the hybrid HSE06 unless a key names another functional. The film is modelled by 6 periodic cells, with no surface, which were chosen from 32 for a low energy, a wide gap and few dangling bonds. First learned NEP potentials quenched them from the melt at about 20 K/ps and a chosen density, with springs against gas molecules, and the learned PET-MAD-S 1.6 annealed those. r²SCAN then aged each by keeping whichever of over 100 local disturbances lowered it, and r²SCAN+rVV10 relaxed it to zero stress. Plain r²SCAN then relaxed its atoms once more. Each site is a random Si atom of a cell. The film only relaxes about the defect, and isn't melted or annealed with it, so an impurity that was there during growth may be bonded otherwise. Our plane-wave PAW DFT code relaxed each charge at fixed volume and spin, first in r²SCAN (500 eV) from distorted starts and from the neighbouring charges' structures, and then in HSE06 (450 eV) from the best of those, and at some sites also from the bond that two holes make in the cell with nothing added, at Γ. Spin–orbit coupling and zero-point motion are left out. Charged cells have Kumagai and Oba's correction, and vertical levels that of Gake et al., both in our own code, with the film's dielectric constants from perturbation theory in r²SCAN, at Γ in one to three of its cells. A carrier that is trapped away from the defect gets a point charge of its own, even in a neutral cell. Where such a neutral has one pair and no spin, the defect's point charge is shifted by the dipole of the ions' moves. With a distant carrier the correction is rough, and can be off by more than the error stated below.", "known_error": "In our tests, mostly on vacancies, H and main-group guests in oxides and nitrides, a site's thermodynamic level in HSE06 moved by 0.05 eV in VASP at the same structures (root mean square), by 0.2 in a cell four times as large, and by 0.2 with 60% more starts, which moved a mean of six sites by 0.1. Most hardly moved, and a few by 1 eV or more. Those starts moved HSE06's vertical levels by 0.4 eV, and formation energies in both HSE06 and r²SCAN by 0.2, apart from two sites in Si₃N₄. Where we compared them, HSE06's gaps of such cells lay from about 1.5 eV under measured ones (SiO₂ and AlN) to about 1 over (Nb₂O₅), so whether a level near an edge is in a real film's gap isn't settled.", "check_against_measurements": "We found no measured level of an identified defect in an amorphous nitride. In HSE06, eleven vertical levels in amorphous oxides were 0.9 eV from measured absorption, photoemission and detrapping energies (root mean square), which misses our bar of 0.6, though an absorption also has the attraction that these leave out. The error in a change was 1.2 eV, against 2.1 for predicting none. HSE06's thermodynamic levels in two silicate glasses failed against redox potentials in melts: under 80% of pairs were in order, and changes were worse than predicting none. A melt compensates each charge and these cells don't, and the errors follow the defect's charge, by about 1 eV for each unit.", "definitions": "A level is the Fermi level at which two relaxed charges are equal in energy, whatever barrier lies between them. A vertical level keeps the atoms of its first charge, and has no attraction between electron and hole. Each method's edges are its own highest filled and lowest empty levels of the same cell with nothing added. They can be tail states, and they and the film's own traps can lie on the miscoordinated atoms that a fast quench leaves. U is the level at which a charge gains an electron less that at which it loses one. It is given only at sites where every carrier is on or beside the defect, and the spin on the Co changes in both steps with no bond between anions made or broken, so its mean needn't be the difference of the mean levels. A carrier counts as spread if under about half of it lies in a sphere of 15 atoms' volume. So small a cell can't hold a shallow, hydrogen-like state. A state with no unpaired electron is spin-restricted. Each method has its own state of each charge, which is the lowest that it found before any correction, except that one with a spread carrier has to be 0.7 eV lower to count, and one with a carrier trapped elsewhere 0.5 eV. Charges that weren't tried can be lower, as the film itself can trap further carriers. A bond is any contact within 0.45 Å of the covalent radii's sum that no third atom bridges at over 80°. But two cations, or two anions, that have two N or O neighbours in common count as bonded only if they share a filled orbital near the gap. Formation energies have the Fermi level at the method's own valence edge, and exchange atoms with fcc Co and Si. They leave out what the glass itself gained, where undoing the defect shows a gain. If the Co held all the change, its formal valence would be the charge plus 4. An atom's spin or share is that in its Voronoi cell. Where a state lists contacts between the film's cations, two that have an N or O neighbour in common appear only if they share a filled orbital near the gap. A real bond can be missing from that list.", "charges_tried": ["+1", "0", "−1", "−2", "−3"], "site": "1 of 6", "place_angstrom": [2.61, 1.06, 7.12], "bonds_of_the_Si_that_was_there_in_r2scan": "N at 1.68, N at 1.75, N at 1.80, N at 1.81 Å", "the_host_cells_atoms_by_number_of_bonds_in_r2scan": {"N": {"2": 2, "3": 59, "4": 3}, "Si": {"4": 47, "5": 1}}, "structure_before_relaxing_made_from_the_r2scan_host": {"lattice_angstrom": [[10.575, -0.064, 0.261], [-0.064, 10.598, 0.263], [0.263, 0.264, 11.013]], "positions_angstrom": {"N1": [5.86, 10.84, 11.1], "N2": [1.04, 10.21, 10.11], "N3": [1.37, 6.85, 0.72], "N4": [6.43, 2.37, 1.78], "N5": [6.8, 9.66, 8.43], "N6": [8.39, 6.2, 10.45], "N7": [9.11, 1.7, 3.11], "N8": [3.41, 5.21, 10.64], "N9": [2.42, 2.71, 6.55], "N10": [6.67, 8.37, 11.04], "N11": [2.14, 8.82, 8.37], "N12": [4.31, 4.57, 7.54], "N13": [10.57, 7.93, 3.21], "N14": [2.46, 6.14, 8.75], "N15": [5.8, 4.85, 0.33], "N16": [7.61, 4.13, 3.67], "N17": [10.26, 10.36, 1.89], "N18": [6.0, 1.8, 7.98], "N19": [4.03, 0.7, 6.29], "N20": [7.78, 2.88, 6.27], "N21": [1.61, 2.52, 3.01], "N22": [7.38, 2.46, 10.07], "N23": [0.66, 5.0, 5.82], "N24": [8.38, 9.47, 3.97], "N25": [6.26, 0.21, 5.34], "N26": [8.85, 6.24, 7.53], "N27": [10.48, 2.3, 5.57], "N28": [8.78, 1.52, 8.12], "N29": [8.35, 6.68, 4.36], "N30": [3.2, 0.76, 8.81], "N31": [2.04, 1.33, 0.42], "N32": [7.31, 10.53, 1.84], "N33": [10.16, 8.44, 5.83], "N34": [1.06, 0.19, 6.83], "N35": [1.49, 5.61, 3.24], "N36": [4.04, 6.52, 1.69], "N37": [0.43, 5.0, 10.42], "N38": [5.37, 7.15, 4.33], "N39": [10.44, 2.09, 10.45], "N40": [3.53, 3.65, 1.97], "N41": [6.86, 6.54, 2.11], "N42": [10.54, 3.8, 8.13], "N43": [7.3, 8.27, 6.18], "N44": [0.49, 6.99, 7.58], "N45": [6.46, 5.39, 5.93], "N46": [9.54, 5.72, 2.01], "N47": [3.12, 4.54, 4.73], "N48": [3.68, 8.89, 10.78], "N49": [2.29, 3.32, 9.22], "N50": [8.63, 10.54, 10.34], "N51": [7.07, 4.43, 8.45], "N52": [9.64, 9.11, 8.41], "N53": [4.94, 8.86, 2.1], "N54": [4.69, 2.59, 10.42], "N55": [8.99, 0.14, 5.95], "N56": [4.15, 0.78, 2.23], "N57": [5.3, 2.98, 5.49], "N58": [2.66, 7.0, 5.89], "N59": [3.76, 9.32, 4.57], "N60": [6.28, 6.78, 8.38], "N61": [2.3, 9.06, 2.24], "N62": [4.75, 8.52, 6.75], "N63": [8.3, 3.71, 0.99], "N64": [0.56, 10.64, 4.13], "Si65": [5.8, 1.62, 9.67], "Si66": [0.72, 9.53, 2.73], "Si67": [7.63, 9.87, 5.49], "Si68": [2.42, 4.09, 3.21], "Si69": [3.72, 9.75, 2.94], "Si70": [4.95, 8.96, 0.35], "Si71": [2.12, 7.3, 7.59], "Si72": [2.7, 9.78, 9.67], "Si73": [0.77, 0.85, 11.01], "Si74": [4.17, 4.9, 0.93], "Si75": [7.39, 2.81, 8.03], "Si76": [10.58, 10.13, 5.98], "Si77": [6.89, 6.89, 5.23], "Si78": [8.92, 1.62, 9.87], "Si79": [9.34, 8.07, 4.35], "Si80": [0.84, 3.38, 6.35], "Si81": [9.26, 5.02, 0.46], "Si82": [5.87, 5.29, 7.54], "Si83": [10.4, 5.42, 7.49], "Si84": [5.35, 7.23, 2.63], "Si85": [7.79, 5.95, 8.82], "Si86": [7.97, 2.89, 2.5], "Si87": [0.63, 3.56, 9.45], "Si88": [6.81, 3.87, 5.22], "Si89": [6.26, 8.34, 7.6], "Si90": [1.91, 5.74, 4.95], "Si91": [9.7, 7.76, 7.34], "Si92": [5.56, 1.5, 6.33], "Si93": [8.32, 10.19, 8.65], "Si94": [6.71, 3.36, 0.37], "Si95": [8.81, 0.06, 2.5], "Si96": [3.34, 4.7, 8.97], "Si97": [7.46, 9.94, 11.36], "Si98": [8.1, 5.7, 3.0], "Si99": [3.16, 2.06, 9.98], "Si100": [0.45, 6.52, 2.19], "Si101": [6.74, 6.39, 0.4], "Si102": [1.89, 6.0, 10.43], "Si103": [9.05, 1.78, 6.37], "Si104": [2.88, 2.01, 1.82], "Si105": [3.81, 3.69, 6.05], "Si106": [0.2, 1.76, 3.68], "Si107": [4.66, 10.0, 5.84], "Si108": [0.65, 9.73, 8.48], "Si109": [2.79, 7.73, 1.17], "Si110": [4.08, 7.78, 5.33], "Si111": [5.81, 0.81, 1.54], "Co112": [2.61, 1.06, 7.12]}}, "gap_in_hse06_ev": 4.44, "gap_in_r2scan_ev": 3.48, "levels": [{"charges": "+1/0", "above_valence_edge_in_hse06_ev": 1.06, "below_conduction_edge_in_hse06_ev": 3.38, "above_valence_edge_in_r2scan_ev": -0.18, "notes_on_hse06": ["Here a carrier lies mainly on the film's atoms beyond the defect's first neighbours at charge +1, in a trap that the film has anyway or that the defect made."]}, {"charges": "0/−1", "above_valence_edge_in_hse06_ev": 0.45, "below_conduction_edge_in_hse06_ev": 3.98, "above_valence_edge_in_r2scan_ev": 0.3, "notes_on_hse06": ["Here the spin changes on the atoms beside the Co, and hardly on the Co itself."]}, {"charges": "−1/−2", "above_valence_edge_in_hse06_ev": 1.7, "below_conduction_edge_in_hse06_ev": 2.73, "above_valence_edge_in_r2scan_ev": 1.45}, {"charges": "−2/−3", "above_valence_edge_in_hse06_ev": 3.97, "below_conduction_edge_in_hse06_ev": 0.47, "above_valence_edge_in_r2scan_ev": 3.12, "notes_on_hse06": ["Here a carrier lies mainly on the film's atoms beyond the defect's first neighbours at charge −3, in a trap that the film has anyway or that the defect made."]}, {"charges": "+1/−1", "above_valence_edge_in_hse06_ev": 0.75, "below_conduction_edge_in_hse06_ev": 3.68, "above_valence_edge_in_r2scan_ev": 0.06, "notes_on_hse06": ["Here a carrier lies mainly on the film's atoms beyond the defect's first neighbours at charge +1, in a trap that the film has anyway or that the defect made."]}], "vertical_levels": [{"from_charge": "0", "to_charge": "−1", "above_valence_edge_in_hse06_ev": 1.1, "below_conduction_edge_in_hse06_ev": 3.34}, {"from_charge": "−1", "to_charge": "−2", "above_valence_edge_in_hse06_ev": 2.56, "below_conduction_edge_in_hse06_ev": 1.88}, {"from_charge": "−2", "to_charge": "−1", "above_valence_edge_in_hse06_ev": 1.04, "below_conduction_edge_in_hse06_ev": 3.4}], "states_in_hse06": [{"charge": "+1", "unpaired_electrons": 4, "carriers": "some trapped elsewhere in the film", "lowest_of_the_charges_tried_at_fermi_levels": "below 0.75 eV", "formation_energy_in_r2scan_ev": 4.46, "correction_included_in_hse06_ev": 0.51, "bonds_of_the_added_Co": "N at 1.76, N at 1.90, N at 1.94, N at 2.35 Å", "new_bonds_between_anions": ["N14–N44 at 1.47 Å"], "atoms_with_most_spin": [{"atom": "Co112", "spin": 2.99}, {"atom": "N19", "spin": 0.42, "from_the_added_atom_angstrom": 1.8, "bonds": "Si at 1.65, Co at 1.76, Si at 1.78 Å"}, {"atom": "N9", "spin": 0.16, "from_the_added_atom_angstrom": 1.9, "bonds": "Si at 1.68, Si at 1.71, Co at 1.90 Å"}, {"atom": "N34", "spin": 0.14, "from_the_added_atom_angstrom": 1.9, "bonds": "Si at 1.71, Si at 1.71, Co at 1.94 Å"}], "trapped_pairs": [{"what": "two holes, in a new bond", "mainly_on": [{"atom": "N14", "from_the_added_atom_angstrom": 5.4, "bonds": "N at 1.48, Si at 1.79, Si at 1.82, Si at 1.87 Å"}, {"atom": "N44", "from_the_added_atom_angstrom": 5.4, "bonds": "N at 1.48, Si at 1.69, Si at 1.69 Å"}]}], "other_minima": [{"uncorrected_energy_over_this_in_hse06_ev": 1.05, "unpaired_electrons": 2}, {"uncorrected_energy_over_this_in_hse06_ev": 1.05, "unpaired_electrons": 4}], "unpaired_electrons_tried_in_either_method": [0, 2, 4], "starts": {"HSE06": 7, "r²SCAN": 19}, "largest_force_ev_per_angstrom": 0.022, "relaxed_positions_of_atoms_that_moved_over_0.15_angstrom": {"N2": [1.12, 10.3, 10.02], "N8": [3.44, 5.35, 10.48], "N9": [2.4, 2.88, 6.46], "N14": [2.13, 6.15, 8.75], "N19": [4.2, 0.79, 6.38], "N20": [7.59, 2.68, 6.3], "N22": [7.59, 2.61, 10.05], "N26": [9.02, 6.32, 7.63], "N30": [3.61, 0.68, 9.14], "N43": [7.48, 8.25, 6.3], "N44": [0.9, 6.58, 8.05], "Si65": [5.26, 1.26, 9.49], "Si71": [2.23, 7.46, 7.5], "Si75": [7.34, 2.76, 8.28], "Si91": [9.15, 7.96, 7.13], "Si92": [5.78, 1.61, 6.33], "Si99": [3.17, 2.11, 10.14]}}, {"charge": "0", "unpaired_electrons": 5, "carriers": "on or beside the defect", "formation_energy_in_r2scan_ev": 4.28, "bonds_of_the_added_Co": "N at 1.82, N at 1.84, N at 1.87, N at 2.35 Å", "atoms_with_most_spin": [{"atom": "Co112", "spin": 3.02}, {"atom": "N19", "spin": 0.86, "from_the_added_atom_angstrom": 1.8, "bonds": "Si at 1.70, Co at 1.82, Si at 1.88 Å"}, {"atom": "N9", "spin": 0.35, "from_the_added_atom_angstrom": 1.8, "bonds": "Si at 1.71, Si at 1.74, Co at 1.84 Å"}, {"atom": "N34", "spin": 0.29, "from_the_added_atom_angstrom": 1.9, "bonds": "Si at 1.74, Si at 1.75, Co at 1.87 Å"}], "other_minima": [{"uncorrected_energy_over_this_in_hse06_ev": -0.34, "unpaired_electrons": 3, "carriers": "some trapped elsewhere in the film"}, {"uncorrected_energy_over_this_in_hse06_ev": 0.0, "unpaired_electrons": 3}, {"uncorrected_energy_over_this_in_hse06_ev": 0.13, "unpaired_electrons": 1}, {"uncorrected_energy_over_this_in_hse06_ev": 0.59, "unpaired_electrons": 1, "carriers": "some trapped elsewhere in the film"}, {"uncorrected_energy_over_this_in_hse06_ev": 1.74, "unpaired_electrons": 5, "carriers": "some trapped elsewhere in the film"}], "unpaired_electrons_tried_in_either_method": [1, 3, 5], "starts": {"HSE06": 6, "r²SCAN": 21}, "largest_force_ev_per_angstrom": 0.017, "relaxed_positions_of_atoms_that_moved_over_0.15_angstrom": {"N2": [1.17, 10.34, 10.05], "N9": [2.39, 2.83, 6.45], "N19": [4.19, 0.82, 6.41], "N20": [7.54, 2.65, 6.23], "N22": [7.59, 2.6, 10.06], "N30": [3.63, 0.67, 9.12], "Si65": [5.28, 1.25, 9.48], "Si75": [7.33, 2.76, 8.31], "Si92": [5.87, 1.65, 6.3], "Si99": [3.19, 2.13, 10.14]}}, {"charge": "−1", "unpaired_electrons": 4, "carriers": "on or beside the defect", "lowest_of_the_charges_tried_at_fermi_levels": "above 0.75 eV and below 1.70 eV", "formation_energy_in_r2scan_ev": 4.59, "correction_included_in_hse06_ev": 0.11, "bonds_of_the_added_Co": "N at 1.76, N at 1.89, N at 1.93, N at 2.38 Å", "atoms_with_most_spin": [{"atom": "Co112", "spin": 2.96}, {"atom": "N19", "spin": 0.43, "from_the_added_atom_angstrom": 1.8, "bonds": "Si at 1.65, Co at 1.76, Si at 1.78 Å"}, {"atom": "N9", "spin": 0.17, "from_the_added_atom_angstrom": 1.9, "bonds": "Si at 1.68, Si at 1.71, Co at 1.89 Å"}, {"atom": "N34", "spin": 0.14, "from_the_added_atom_angstrom": 1.9, "bonds": "Si at 1.72, Si at 1.72, Co at 1.93 Å"}], "other_minima": [{"uncorrected_energy_over_this_in_hse06_ev": 0.19, "unpaired_electrons": 2}], "unpaired_electrons_tried_in_either_method": [0, 2, 4], "starts": {"HSE06": 2, "r²SCAN": 16}, "largest_force_ev_per_angstrom": 0.015, "relaxed_positions_of_atoms_that_moved_over_0.15_angstrom": {"N2": [1.17, 10.35, 10.04], "N9": [2.39, 2.86, 6.44], "N19": [4.2, 0.8, 6.38], "N20": [7.58, 2.7, 6.28], "N22": [7.6, 2.61, 10.03], "N30": [3.64, 0.67, 9.15], "Si65": [5.28, 1.25, 9.48], "Si75": [7.34, 2.77, 8.27], "Si92": [5.78, 1.61, 6.31], "Si99": [3.19, 2.12, 10.14]}}, {"charge": "−2", "unpaired_electrons": 3, "carriers": "on or beside the defect", "lowest_of_the_charges_tried_at_fermi_levels": "above 1.70 eV and below 3.97 eV", "formation_energy_in_r2scan_ev": 6.03, "correction_included_in_hse06_ev": 0.6, "bonds_of_the_added_Co": "N at 1.85, N at 1.94, N at 1.96, N at 2.38 Å", "atoms_with_most_spin": [{"atom": "Co112", "spin": 2.66}], "unpaired_electrons_tried_in_either_method": [1, 3], "starts": {"HSE06": 1, "r²SCAN": 15}, "largest_force_ev_per_angstrom": 0.039, "relaxed_positions_of_atoms_that_moved_over_0.15_angstrom": {"N2": [1.17, 10.34, 10.04], "N9": [2.42, 2.92, 6.46], "N22": [7.62, 2.62, 10.0], "N30": [3.66, 0.66, 9.19], "N34": [0.87, 0.1, 6.79], "Si65": [5.31, 1.25, 9.45], "Si75": [7.35, 2.8, 8.21], "Si99": [3.22, 2.11, 10.15]}}, {"charge": "−3", "unpaired_electrons": 4, "carriers": "some trapped elsewhere in the film", "lowest_of_the_charges_tried_at_fermi_levels": "above 3.97 eV", "formation_energy_in_r2scan_ev": 9.16, "correction_included_in_hse06_ev": 1.43, "bonds_of_the_added_Co": "N at 1.85, N at 1.95, N at 1.97, N at 2.26 Å", "atoms_with_most_spin": [{"atom": "Co112", "spin": 2.65}, {"atom": "Si97", "spin": 0.64, "from_the_added_atom_angstrom": 6.7, "bonds": "N at 1.70, N at 1.78, N at 1.82 Å"}], "other_minima": [{"uncorrected_energy_over_this_in_hse06_ev": 0.0, "unpaired_electrons": 2}, {"uncorrected_energy_over_this_in_hse06_ev": 0.71, "unpaired_electrons": 4}, {"uncorrected_energy_over_this_in_hse06_ev": 0.75, "unpaired_electrons": 2, "carriers": "on or beside the defect"}], "unpaired_electrons_tried_in_either_method": [0, 2, 4], "starts": {"HSE06": 5, "r²SCAN": 24}, "largest_force_ev_per_angstrom": 0.015, "relaxed_positions_of_atoms_that_moved_over_0.15_angstrom": {"N1": [5.7, 10.91, 11.08], "N2": [1.15, 10.32, 10.07], "N9": [2.41, 2.9, 6.47], "N22": [7.63, 2.66, 10.0], "N30": [3.6, 0.7, 9.14], "N34": [0.86, 0.09, 6.82], "N54": [4.73, 2.7, 10.32], "Si65": [5.25, 1.3, 9.47], "Si75": [7.34, 2.79, 8.22], "Si97": [7.96, 9.51, 11.64], "Si99": [3.16, 2.14, 10.12], "Si111": [5.83, 0.78, 1.38]}}]}